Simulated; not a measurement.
{"formula": "BaLaO2Cl", "space_group": "P4mm", "property": "Bader charges", "method": {"name": "r²SCAN+rVV10, with Bader's analysis of the density", "program": "our DFT code", "known_error": "In our tests on over 100 crystals, our DFT code's and VASP's mean charges of an element differed by 0.01 e in the median, and by about 0.3 e at most, in perchlorates, where our DFT code's match a calculation with all the electrons."}, "notes": ["A Bader charge is not an oxidation state: in a salt it's usually smaller, and in an alloy it also counts how the atoms share the space.", "Our own script averages the atoms' charges, and gives any maximum of the density on a bond between two like atoms of a non-metal or metalloid to those atoms.", "The remaining notes are on the crystal's structure and ground state.", "The gap in r²SCAN+rVV10 is typically 20 to 30% too narrow, by our tests."], "values": {"mean_charges_e": {"Ba": 1.54, "La": 2.05, "O": -1.38, "Cl": -0.83}, "mean_basin_volumes_Å3": {"Ba": 26.1, "La": 23.0, "O": 17.4, "Cl": 36.8}}, "structure": {"cell": {"a": 4.349, "c": 6.679}, "sites": [["Ba", "1a", 0, 0, 0], ["La", "1b", 0.5, 0.5, 0.3365], ["O", "2c", 0.5, 0, 0.2152], ["Cl", "1b", 0.5, 0.5, 0.7805]], "relaxed_in": "r²SCAN+rVV10", "starting_structure": "a calculated one from the Alexandria database"}, "ground_state": {"method": "r²SCAN+rVV10", "program": "our DFT code", "energy_above_hull_meV_per_atom": 81, "magnetic_order": "none"}, "notes_on_the_results": {"notes": ["The basins leave out 4% of the cell, where the density is under 0.001 electrons per bohr³."]}, "run_times": {"this_property": ["Our DFT code, r²SCAN+rVV10 single point with Bader charges (5 atoms, 294 k-points): 6 s on 4 vCPUs (AMD EPYC)."]}}